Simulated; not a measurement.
{"formula": "AgSbO3", "space_group": "Fd-3m", "property": "band gap", "method": {"name": "HSE06, without phonons or spin–orbit coupling, but for the values that name the coupling", "program": "dft", "known_error": "In our tests on 80 compounds of Cu or Ag, HSE06 missed the measured gap by 0.35 eV on average, and was usually too narrow."}, "notes": ["The change that spin–orbit coupling makes to the gap is from HSE06 made self-consistent with it."], "structure": {"origin_choice": 2, "cell": {"a": 10.285}, "sites": [["Ag", "16c", 0, 0, 0], ["Sb", "16d", 0.5, 0.5, 0.5], ["O", "48f", 0.4257, 0.125, 0.125]], "relaxed_in": "r²SCAN", "starting_structure": "a measured one from the Crystallography Open Database"}, "values": {"band_gap_eV": 2.11, "gap_type": "indirect, but nearly direct", "valence_top_at": "L", "conduction_bottom_at": "Γ", "least_direct_gap_eV": 2.12, "least_direct_gap_at": "Γ", "band_gap_with_spin_orbit_eV": 2.0, "gap_type_with_spin_orbit": "direct, or nearly so", "least_direct_gap_with_spin_orbit_eV": 2.0}, "measured": ["The measured optical gap is 2.3 eV, at room temperature, by spectroscopic ellipsometry, on a polished pressed pellet, taken here to be of the form with space group Fd-3m (Oudah et al., Inorganic Chemistry, 2024).", "A measured optical gap includes the effect of vibrations, which usually narrow it, by as much as 1 eV in the widest gaps. The exciton's binding lowers it too, and only some calculations include that. It can lie above a calculated one where the gap is indirect or forbidden, or where it is read from a Tauc plot, which depends on the kind of transition that is assumed.", "Measured: band gap 2.3 eV (powder, spectroscopic ellipsometry)."], "ground_state": {"method": "r²SCAN", "program": "dft", "energy_above_hull_meV_per_atom": 0, "band_gap_eV": 0.95, "band_gap_with_spin_orbit_eV": 0.82, "magnetic_order": "none"}, "run_times": {"this_property": ["HSE06 single point with band energies, 2 runs (20 atoms, bands at 1 k-point): 18 s (16 k-points) and 32 s (4×4×4 k-mesh) on 16 vCPUs (AMD EPYC).", "HSE06+SOC single point with band energies (20 atoms, 16 k-points, bands at 1 k-point): 70 s on 32 vCPUs (AMD EPYC).", "Together these used 51 vCPU-minutes."]}}